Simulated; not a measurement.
{"formula": "Rb2Hg2ThI6", "space_group": "C2/m", "property": "relaxed structure and formation energy", "method": {"name": "r²SCAN+rVV10", "program": "our DFT code"}, "notes": ["The values with spin–orbit coupling rest on a further run, with no atom moved. All the others leave it out. In our tests on ThN and ThTe, the coupling raised the formation energy by 0.01 eV per atom in our DFT code, but by 0.06 and 0.03 in VASP.", "The hull is built from a list of measured and predicted phases of these elements, in the same method. Most of those were relaxed by a learned potential and then loosely by DFT, which in a few left the potential's cell as it was.", "In our tests the cohesive energies of Th to Cm missed by up to 1 eV per atom.", "A label such as I1 counts that element's sites, in the structure's order.", "The formation energy is relative to bcc Rb, solid Hg, fcc Th and solid I₂.", "Our list of phases has no other structure of this formula, so none was compared.", "Thorium has no stable isotope, so this crystal is radioactive.", "The gap of a halide in r²SCAN+rVV10 is typically 25 to 35% too narrow, by our tests.", "With spin–orbit coupling a gap in r²SCAN+rVV10 is usually too narrow, so it needn't be nearer the real one than the gap without."], "caution": "Some of these results are doubtful; see the notes after them.", "values": {"formation_energy_eV_per_atom": -1.181, "energy_above_hull_meV_per_atom": 115, "cohesive_energy_eV_per_atom": 2.84, "band_gap_eV": 2.71, "gap_is_direct": false, "least_direct_gap_eV": 2.74, "density_g_per_cm3": 5.11, "volume_Å3_per_atom": 46.25, "magnetic_order": "none", "formation_energy_with_spin_orbit_eV_per_atom": -1.156, "band_gap_with_spin_orbit_eV": 2.6, "least_direct_gap_with_spin_orbit_eV": 2.62, "dimensions_of_bonding": 3, "is_polar": false, "nearest_neighbours_Å": {"Th–I": 3.07, "Rb–I": 3.63, "Hg–I": 3.72}, "neighbours": {"Rb": "6 I (2 at 3.63, 2 at 3.73 and 2 at 3.81 Å) and 2 Hg at 4.26 Å", "Hg": "6 I (4 at 3.72 and 2 at 3.75 Å) and 2 Rb at 4.26 Å", "Th": "6 I (4 at 3.07 and 2 at 3.08 Å) [ThI₆ octahedron]", "I1": "1 Th at 3.08 Å, 2 Rb at 3.73 Å and 2 Hg at 3.75 Å", "I2": "1 Th at 3.07 Å, 2 Rb at 3.63 and 3.81 Å and 2 Hg at 3.72 Å"}, "lowest_mixture_of_other_formulas": [{"formula": "Rb2ThI6", "space_group": "P2_1/c", "share_of_atoms": 0.818, "formation_energy_eV_per_atom": -1.584, "structure_is_from": "Alexandria"}, {"formula": "Hg", "share_of_atoms": 0.182}], "energy_above_that_mixture_meV_per_atom": 115}, "structure": {"cell": {"a": 8.356, "b": 16.655, "c": 8.318, "beta": 118.49}, "sites": [["Rb", "4g", 0, 0.3203, 0], ["Hg", "4h", 0, 0.1842, 0.5], ["Th", "2a", 0, 0, 0], ["I", "4i", 0.2104, 0, 0.7806], ["I", "8j", 0.255, 0.1318, 0.2496]], "relaxed_in": "r²SCAN+rVV10", "before_relaxation": {"source": "a calculated one from the Alexandria database", "space_group": "C2/m", "cell": {"a": 8.971, "b": 15.81, "c": 9.789, "beta": 111.13}, "sites": [["Rb", "4g", 0, 0.3318, 0], ["Hg", "4h", 0, 0.1885, 0.5], ["Th", "2a", 0, 0, 0], ["I", "4i", 0.2059, 0, 0.806], ["I", "8j", 0.2162, 0.1384, 0.1964]]}}, "notes_on_the_results": {"notes": ["DFT reaches this structure both by itself and after a learned potential has taken the relaxation's first steps. No distortion of lower symmetry was looked for, except any that an order of spins or orbitals brings, so the crystal may be unstable against one.", "The crystal's relaxation moved far from the starting structure.", "Through its 6 I, Hg shares edges with 3 Hg and 2 Th, and corners with 2 Th. Through its 6 I, Th shares edges with 4 Hg, and corners with 4 Hg. That count leaves out Rb.", "The crystal's strongest bonds, judged by their lengths, formed layers before its relaxation, and now form a three-dimensional network. A bond that joins them, Hg–I, has shortened from 4.17 to 3.72 Å.", "No moments survive from a start with parallel spins.", "The band gap is indirect, from the zone-boundary point k = (0, 1, 0) to a point near k = (0.51, 0, −0.02). The least direct gap lies at the zone-boundary point k = (0, 1, 0). Here k is in the reciprocal axes of the conventional cell."], "on_the_method": {"known_error": "On compounds with a large volume per atom in our tests, it missed measured formation enthalpies by 0.06 eV per atom and volumes by 1.7% on average. Its competing phases and elements may have used any of our builds. Put on one zero, their energies agreed within 0.13 meV per atom in nine of ten, but about one magnetic run in fifty ended in another state."}}, "run_times": {"relaxation_and_ground_state": ["The learned potential PET-MAD, first guess at the structure, which DFT may not use (11 atoms): 7 s on 4 vCPUs (AMD EPYC).", "Our DFT code, r²SCAN+rVV10 single point, 3 runs (11 atoms, 20 k-points): from 24 s to 34 s (spin-polarised) on 4 vCPUs (Intel Xeon), summing to 91 s.", "Our DFT code, r²SCAN+rVV10 relaxation, 5 runs (11 atoms): from 8 s (3×3×3 k-mesh, 2 steps) to 24 s (12 k-points, 7 steps) on 16 vCPUs (Intel Xeon), summing to 81 s.", "Our DFT code, r²SCAN+rVV10 single point with band energies, 3 runs (11 atoms, 3×3×3 k-mesh): from 11 s (bands at 17 k-points) to 31 s (bands at 77 k-points) on 16 vCPUs (Intel Xeon), summing to 54 s.", "Our DFT code, r²SCAN+rVV10+SOC single point with band energies, 2 runs (11 atoms, 20 k-points): 13 s (bands at 11 k-points) and 26 s (with a search for the band edges over many further k-points) on 16 vCPUs.", "Together these used 53 vCPU-minutes."]}}